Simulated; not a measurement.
{"formula": "NaAlCr2O8", "space_group": "C2/m", "property": "refractive index and optical absorption", "method": {"name": "r²SCAN by independent particles, moved to HSE06's gap, without excitons, local fields, phonons or spin–orbit coupling", "program": "dft", "known_error": "In our tests on 54 crystals with direct gaps over 1.2 eV, it missed the refractive index measured below the gap by 3% on average, while Abbe numbers were about a quarter too high, and absorption near the edge was often only half the measured."}, "notes": ["The chromate ion also absorbs light below this gap, by an excitation within the ion, so the gap is no edge of absorption. The onsets and the Abbe number are then too high, and the index too low.", "The onsets share the error of HSE06's gap. We have no test on chromates, and in our tests on 35 oxides of other early transition metals with wide gaps, HSE06 lay 1.0 eV above the measured edge of absorption on average.", "Coordinates of k are in the reciprocal axes of the conventional cell.", "The remaining notes are on the crystal's structure and ground state.", "The gap in r²SCAN is typically 20 to 30% too narrow, by our tests."], "values": {"refractive_index_at_long_wavelengths": 2.05, "electronic_permittivity": 4.22, "refractive_index_at_589_nm": 2.15, "refractive_index_at_589_nm_by_polarisation": {"at 20° from a": 2.11, "along b": 2.16, "at 19° from c": 2.18}, "birefringence_at_long_wavelengths": 0.063, "birefringence_at_589_nm": 0.07, "abbe_number": 15, "onset_of_direct_absorption_at_1_per_μm_eV": 3.66, "onset_above_band_gap_eV": 0.09, "onset_of_direct_absorption_at_10_per_μm_eV": 3.93, "direct_absorption_at_589_nm_per_μm": 0, "efficiency_of_an_ideal_solar_cell_0.5_μm_thick_by_direct_absorption_percent": 0.7}, "structure": {"cell": {"a": 8.407, "b": 5.381, "c": 6.765, "beta": 90.76}, "sites": [["Na", "2a", 0, 0, 0], ["Al", "2c", 0, 0, 0.5], ["Cr", "4i", 0.3607, 0, 0.725], ["O", "4i", 0.2201, 0, 0.5568], ["O", "4i", 0.2872, 0, 0.9397], ["O", "8j", 0.0289, 0.2437, 0.3014]], "relaxed_in": "r²SCAN", "starting_structure": "a calculated one from the Open Quantum Materials Database"}, "ground_state": {"method": "r²SCAN", "program": "dft", "energy_above_hull_meV_per_atom": 0, "magnetic_order": "none"}, "notes_on_the_results": {"notes": ["Every transition is moved up by 1.14 eV, which makes the least direct gap 3.65 eV, as in HSE06. The band gap in HSE06 is 3.57 eV, and without phonons nothing is absorbed between the two.", "The transition across r²SCAN's least direct gap, at the zone-boundary point k = (1, 0, 0), is weak: its Kane energy 2|p|²/m is 0.48 eV, as a mean over polarisations. No transition at that point up to 3.0 eV higher has a mean Kane energy of 1 eV.", "Some polarisation reaches 1 per μm at 3.65 eV, and at 4.06 eV all of them do, a spread of 0.41 eV. The first polarisation lies at 44° from c and the last at 43° from a, 88° apart.", "Up to 11 eV, the mean ε₂, smoothed by 0.1 eV, has peaks of 6.5 at 4.9 eV, 6.7 at 6.7 eV and 4.0 at 8.6 eV."]}, "run_times": {"this_property": ["HSE06 single point with band energies (12 atoms, 75 k-points, bands at 7 k-points): 22 s on 16 vCPUs (Intel Xeon).", "r²SCAN single point with independent-particle optics (12 atoms, 120 k-points, 60-point k-mesh for the optics, 89 bands, k·p interpolation between the k-points): 60 s on 4 vCPUs (Intel Xeon).", "r²SCAN single point with independent-particle optics (12 atoms, 120 k-points, 1 k-point for the optics, 29 empty bands): 21 s on 4 vCPUs (Intel Xeon).", "Together these used 11 vCPU-minutes."]}}